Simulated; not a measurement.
{"formula": "NaOH·4H2O", "space_group": "C2", "property": "refractive index and optical absorption", "method": {"name": "r²SCAN+rVV10 by independent particles, moved to HSE06's gap, without excitons, local fields, phonons or spin–orbit coupling", "program": "dft", "known_error": "In our tests on 54 crystals with direct gaps over 1.2 eV, it missed the refractive index measured below the gap by 3% on average, while Abbe numbers were about a quarter too high, and absorption near the edge was often only half the measured."}, "notes": ["Local fields would lower the index and the absorption most for light polarised perpendicular to its chains.", "The onsets share the error of HSE06's gap. In our tests on 19 crystals other than halides to which it gave over 6 eV, HSE06 missed the measured gap, mostly an edge of absorption, by 0.65 eV on average, and was usually too narrow.", "The remaining notes are on the crystal's structure and ground state.", "The gap in r²SCAN+rVV10 is typically 20 to 30% too narrow, by our tests."], "structure": {"cell": {"a": 15.179, "b": 4.043, "c": 9.282, "beta": 116.62}, "sites": [["Na", "4c", 0.0455, 0, 0.3588], ["O", "4c", 0.0217, 0.5013, 0.2115], ["O", "4c", 0.1088, 0.0015, 0.6421], ["O", "4c", 0.1496, 0.5027, 0.0712], ["O", "4c", 0.2084, 0.0054, 0.4018], ["O", "4c", 0.2246, 0.5015, 0.8226], ["H", "4c", 0.0417, 0.5022, 0.886], ["H", "4c", 0.0712, 0.5002, 0.1703], ["H", "4c", 0.1487, 0.194, 0.7029], ["H", "4c", 0.1486, 0.8092, 0.7033], ["H", "4c", 0.1943, 0.3055, 0.1096], ["H", "4c", 0.1946, 0.6995, 0.1097], ["H", "4c", 0.1989, 0.502, 0.9013], ["H", "4c", 0.2331, 0.0064, 0.321], ["H", "4c", 0.2405, 0.1964, 0.4739]], "relaxed_in": "r²SCAN+rVV10", "starting_structure": "a calculated one from the Materials Project"}, "values": {"refractive_index_at_long_wavelengths": 1.42, "electronic_permittivity": 2.02, "refractive_index_at_589_nm": 1.43, "refractive_index_at_589_nm_by_polarisation": {"at 21° from c": 1.42, "at 47° from a": 1.43, "along b": 1.44}, "birefringence_at_long_wavelengths": 0.016, "birefringence_at_589_nm": 0.017, "abbe_number": 75, "onset_of_direct_absorption_at_1_per_μm_eV": 6.74, "onset_above_band_gap_eV": 0.27, "onset_of_direct_absorption_at_10_per_μm_eV": 7.68, "direct_absorption_at_589_nm_per_μm": 0, "efficiency_of_an_ideal_solar_cell_0.5_μm_thick_by_direct_absorption_percent": 0.0}, "ground_state": {"method": "r²SCAN+rVV10", "program": "dft", "energy_above_hull_meV_per_atom": 0, "magnetic_order": "none"}, "notes_on_the_results": {"notes": ["Every transition is moved up by 1.30 eV, which makes the least direct gap 6.65 eV, as in HSE06. The band gap in HSE06 is 6.47 eV, and without phonons nothing is absorbed between the two.", "The transition across r²SCAN+rVV10's least direct gap, at Γ, is weak: its Kane energy 2|p|²/m is 0.83 eV, as a mean over polarisations. The first transition at that point whose mean Kane energy is 1 eV or more lies 0.77 eV higher.", "Some polarisation reaches 1 per μm at 6.66 eV, and at 7.45 eV all of them do, a spread of 0.79 eV. The first polarisation lies along b and the last at 11° from c, 90° apart."]}, "run_times": {"this_property": ["HSE06 single point with band energies (30 atoms, 24 k-points, bands at 3 k-points): 33 s on 16 vCPUs (Intel Xeon).", "r²SCAN+rVV10 single point with independent-particle optics (30 atoms, 60 k-points, 15-point k-mesh for the optics, 115 bands, k·p interpolation between the k-points): 11 s on 16 vCPUs (AMD EPYC).", "r²SCAN+rVV10 single point with independent-particle optics (30 atoms, 60 k-points, 1 k-point for the optics, 47 empty bands): 26 s on 16 vCPUs (Intel Xeon).", "Together these used 19 vCPU-minutes."]}}